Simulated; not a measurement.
{"formula": "ScCo4Ga8", "space_group": "I4/mmm", "property": "magnetic ground state among collinear orders", "method": {"name": "r²SCAN", "program": "dft", "known_error": "On metals of V to Ni other than oxides and halides in our tests, it told rightly whether a magnet has a net moment or is an antiferromagnet in 82 of 96, made strong magnets' net moments 14% too large on average, and gave moments to 13 of 22 that have no magnetic order. Its competing phases and elements may have used any of our builds. Put on one zero, their energies agreed within 0.13 meV per atom in nine of ten, but about one magnetic run in fifty ended in another state."}, "notes": ["The moments are spins alone, and a site's is that within a sphere whose radius is about 0.4 of its atom's shortest bond.", "r²SCAN puts the magnetic metals Cr, Fe and Co too low in energy beside many of their compounds, so one that has been made can seem unstable, most of all where that element is among its competing phases.", "Plain r²SCAN's moments in the antiferromagnetic metals that we tested were about right where the measured ones are large, but 1 to 2 μB too high where those are about 2 μB or less. Plain r²SCAN also gives moments, small or large, to many metals that have no magnetic order."], "caution": "Some of these results are doubtful; see the notes after them.", "values": {"magnetic_order": "antiferromagnetic", "kind_of_order_is_decided_in_this_method": true, "net_moment_μB_per_formula_unit": 0.0, "site_moments_μB": {"Co": [0.75, -0.75]}, "list_of_orders": [{"order": "the ground state's order (spins opposed in all of the Co–Co pairs at 2.56 Å and all at 4.16 Å)", "energy_meV_per_magnetic_atom": -7.2}, {"order": "spins opposed in all of the Co–Co pairs at 2.56 Å and half at 4.16 Å (0.5 μB on Co)", "energy_meV_per_magnetic_atom": -3.3}, {"order": "parallel spins (0.1 μB on Co)", "energy_meV_per_magnetic_atom": 0}, {"order": "spins opposed in all of the Co–Co pairs at 4.16 Å (0.2 μB on only half of the Co)", "energy_meV_per_magnetic_atom": 0.7}]}, "structure": {"cell": {"a": 8.339, "c": 5.127}, "sites": [["Sc", "2a", 0, 0, 0], ["Co", "8f", 0.25, 0.25, 0.25], ["Ga", "8i", 0.3344, 0, 0], ["Ga", "8j", 0.2756, 0.5, 0]], "relaxed_in": "r²SCAN", "starting_structure": "a calculated one from the Alexandria database"}, "ground_state": {"method": "r²SCAN", "program": "dft", "energy_above_hull_meV_per_atom": 56}, "notes_on_the_results": {"notes": ["By their coarse meshes of k-points, the list's energies can be several meV off.", "Spins are opposed in all of the Co–Co pairs at 2.56 Å. The spins form alternating (111) layers, 1.9 Å apart. DFT often gives a metal weak moments that the real one lacks, so this one's may not be real.", "This is the lowest state found from ten collinear starts. The list's distances and energies, per Co, are from rougher runs with fewer k-points, on the structure relaxed from parallel spins. With the two compared states relaxed and with the full k-points, this state lies 8.0 meV per Co below parallel spins. The list leaves out further states, from +0.7 up."]}}